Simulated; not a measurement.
{"material": "amorphous Si₁O₀.₈N₀.₈ on GaN", "family": "amorphous insulators on GaN and silicon carbide", "design": {"channel": "GaN", "host": "Si", "guest": "Si", "share": 0.3, "nitrogen": 0.5}, "what": "one cell of amorphous Si₁O₀.₈N₀.₈", "formula": "N38O39Si48", "method": "Quenched from the melt with the learned potential PET-MAD, which also gave the vibrations, and relaxed with its cell in r²SCAN (our DFT code). The gap with vibrations is from one snapshot, so its difference from the gap at rest is noisy. A gap is at Γ. It passes over one filled level for every 20 anions, and up to as many empty ones that are spread over fewer than ten atoms. The optical permittivity is from r²SCAN in VASP.", "check_against_measurements": {"summary": "Barriers for holes were compared with 18 photoemission values from three groups, mostly of simple oxides on GaN. A change of insulator within one group's values was 0.63 eV off, against 1.03 eV for predicting no change, but among the metal oxides alone it was hardly better than predicting no change. Barriers for electrons failed the same check (1.6 eV off, no better than no change), and oxynitrides, the interface's own dipole and the other properties are unchecked.", "properties": {"barrier for holes": {"bar": "missed, with an error in a change of 0.63 eV, where 0.5 was allowed and predicting no change gives 1.03", "least_change_taken_as_resolved": "0.65 eV"}}, "failed": {"barrier for electrons": "an error in a change of 1.63 eV, against a bar of 0.50 and 1.60 for predicting no change"}}, "known_limit": "Against 12 measured cases on GaN and SiC, ten of this method's conduction edges were within about 0.8 eV, as often high as low. MgO's was about 3 eV too low, and that of an oxide of Al and Ti 1.5 eV too high. So a change in the barrier for electrons between insulators was no better than predicting none.", "caveats": ["By our own rule, a cell is partly crystallised if its cations' strongest Bragg peak is over half a perfect crystal's. Glassy ones have 0.15 to 0.4 of it, and some lie between.", "The hybrid's gaps of these glasses can miss those of real films by about 2 eV either way. Silica's is 9.9 eV against a measured 8.9 (Afanas'ev and Stesmans, 2000), and MgO's barriers on GaN are 2.3 eV for holes and 0.1 for electrons, against a measured 1.2 and 2.8 (Supardan and colleagues, 2019)."], "quench_ps": 13.8, "partly_crystallised": false, "density_g_cm3": 2.353, "optical_permittivity_zz": 2.744, "gap_ev": {"r2scan": 3.682, "hse06": 4.62, "dielectric_dependent_pbe0": 6.406, "dielectric_dependent_pbe0_with_vibrations": 6.502}, "cations": {"Si": {"anions_around": 3.979, "median_bond_angstrom": 1.69}}, "largest_force_left_ev_angstrom": 0.056, "structure_from_learned_potential": {"lattice_angstrom": [[12.071, 0.0, 0.0], [0.0, 12.071, 0.0], [0.0, 0.0, 12.071]], "sites_fractional": [["O", 0.5582, 0.8972, 0.1596], ["O", 0.3902, 0.6543, 0.2453], ["Si", 0.7325, 0.4392, 0.8882], ["O", 0.2754, 0.1494, 0.5117], ["Si", 0.9762, 0.4623, 0.9886], ["N", 0.2188, 0.3734, 0.4121], ["N", 0.929, 0.9922, 0.9676], ["Si", 0.336, 0.3971, 0.4892], ["Si", 0.7393, 0.2036, 0.4064], ["O", 0.1078, 0.4215, 0.7015], ["N", 0.6334, 0.1779, 0.4996], ["O", 0.1299, 0.5986, 0.3934], ["Si", 0.7445, 0.3991, 0.2797], ["Si", 0.7544, 0.6719, 0.5319], ["N", 0.2347, 0.2512, 0.7419], ["Si", 0.4698, 0.055, 0.8795], ["O", 0.3902, 0.7882, 0.081], ["Si", 0.8077, 0.7873, 0.3798], ["O", 0.3424, 0.5289, 0.405], ["Si", 0.0562, 0.9891, 0.7148], ["N", 0.893, 0.7058, 0.2912], ["O", 0.7784, 0.0272, 0.5826], ["N", 0.6856, 0.5041, 0.2101], ["Si", 0.9503, 0.319, 0.1923], ["N", 0.7433, 0.2946, 0.8748], ["N", 0.1457, 0.1047, 0.9416], ["Si", 0.3426, 0.2006, 0.3822], ["O", 0.9615, 0.234, 0.9268], ["N", 0.362, 0.9365, 0.5445], ["O", 0.4422, 0.0004, 0.7583], ["N", 0.9749, 0.3973, 0.5115], ["Si", 0.6022, 0.5037, 0.6622], ["Si", 0.8549, 0.9963, 0.8412], ["O", 0.0139, 0.1289, 0.3632], ["O", 0.0039, 0.2004, 0.1441], ["N", 0.1074, 0.5057, 0.978], ["Si", 0.281, 0.0138, 0.4638], ["Si", 0.1716, 0.3288, 0.2836], ["O", 0.7603, 0.0956, 0.3318], ["N", 0.1793, 0.0602, 0.7016], ["Si", 0.0189, 0.3469, 0.6334], ["O", 0.4793, 0.5629, 0.673], ["Si", 0.844, 0.9138, 0.6156], ["O", 0.1435, 0.0428, 0.2059], ["N", 0.5444, 0.1622, 0.9024], ["O", 0.0669, 0.7851, 0.4902], ["Si", 0.8338, 0.9891, 0.3065], ["N", 0.8337, 0.4912, 0.3437], ["Si", 0.6839, 0.8386, 0.1712], ["O", 0.6664, 0.4721, 0.7741], ["Si", 0.8924, 0.4915, 0.4652], ["O", 0.5777, 0.9801, 0.6001], ["Si", 0.3857, 0.6586, 0.3771], ["Si", 0.8953, 0.9262, 0.086], ["O", 0.2762, 0.4683, 0.8356], ["N", 0.6949, 0.6982, 0.1604], ["O", 0.0713, 0.6318, 0.157], ["N", 0.3466, 0.0574, 0.3458], ["N", 0.1999, 0.6825, 0.8444], ["N", 0.1973, 0.4575, 0.2204], ["N", 0.3329, 0.0123, 0.1109], ["Si", 0.3921, 0.6554, 0.1074], ["Si", 0.9929, 0.2563, 0.4356], ["O", 0.1542, 0.9739, 0.4505], ["O", 0.9253, 0.9286, 0.3954], ["N", 0.716, 0.677, 0.3962], ["Si", 0.1727, 0.8085, 0.8617], ["Si", 0.1461, 0.7335, 0.3966], ["N", 0.3231, 0.4129, 0.618], ["N", 0.9677, 0.0691, 0.7873], ["N", 0.4317, 0.2993, 0.4364], ["Si", 0.022, 0.0986, 0.2316], ["Si", 0.158, 0.5411, 0.1099], ["O", 0.3297, 0.086, 0.8963], ["Si", 0.2417, 0.3982, 0.7252], ["Si", 0.223, 0.5661, 0.9139], ["Si", 0.0338, 0.9157, 0.4784], ["N", 0.2651, 0.2218, 0.2616], ["O", 0.9716, 0.8149, 0.1031], ["O", 0.7487, 0.0694, 0.8695], ["N", 0.4488, 0.7909, 0.6546], ["O", 0.7637, 0.8973, 0.0771], ["N", 0.9193, 0.0088, 0.1979], ["N", 0.8815, 0.4486, 0.8866], ["Si", 0.6597, 0.0877, 0.6027], ["Si", 0.4639, 0.9324, 0.6485], ["O", 0.857, 0.5827, 0.554], ["Si", 0.2496, 0.018, 0.9928], ["Si", 0.7665, 0.6139, 0.2777], ["O", 0.4773, 0.9468, 0.9607], ["N", 0.8091, 0.8046, 0.5304], ["O", 0.1048, 0.7914, 0.2829], ["Si", 0.5746, 0.3057, 0.4739], ["N", 0.4757, 0.7028, 0.4729], ["N", 0.0337, 0.3251, 0.3105], ["N", 0.6645, 0.3195, 0.3633], ["O", 0.8592, 0.2341, 0.4567], ["N", 0.2804, 0.5901, 0.0489], ["O", 0.8271, 0.8969, 0.7519], ["O", 0.6557, 0.1653, 0.7095], ["N", 0.744, 0.8826, 0.2954], ["Si", 0.1862, 0.1806, 0.6222], ["Si", 0.5193, 0.6765, 0.6088], ["Si", 0.8824, 0.3087, 0.8456], ["N", 0.0725, 0.231, 0.5622], ["Si", 0.2727, 0.0786, 0.2233], ["N", 0.6538, 0.6337, 0.619], ["O", 0.5922, 0.4033, 0.5691], ["O", 0.0931, 0.8746, 0.7811], ["O", 0.8199, 0.2983, 0.2258], ["N", 0.9837, 0.9511, 0.6017], ["N", 0.2831, 0.7492, 0.4272], ["O", 0.225, 0.8917, 0.9525], ["Si", 0.0033, 0.7349, 0.2079], ["Si", 0.0048, 0.1053, 0.9216], ["N", 0.956, 0.4284, 0.1145], ["O", 0.5077, 0.5968, 0.0731], ["Si", 0.221, 0.136, 0.8197], ["Si", 0.3764, 0.7971, 0.5248], ["Si", 0.4464, 0.9097, 0.0853], ["Si", 0.2115, 0.5022, 0.3535], ["Si", 0.6399, 0.5796, 0.1006], ["Si", 0.6663, 0.1763, 0.8447], ["O", 0.9221, 0.305, 0.7179], ["O", 0.6845, 0.5165, 0.9864]]}, "structure_after_r2scan": {"lattice_angstrom": [[11.962, 0.119, -0.329], [0.119, 12.229, -0.223], [-0.329, -0.223, 12.096]], "sites_fractional": [["O", 0.5588, 0.8918, 0.1586], ["O", 0.3911, 0.6506, 0.2473], ["Si", 0.7286, 0.4366, 0.8846], ["O", 0.2781, 0.15, 0.5204], ["Si", 0.9748, 0.4545, 0.9896], ["N", 0.2183, 0.3805, 0.4183], ["N", 0.9296, 0.991, 0.9689], ["Si", 0.3364, 0.3949, 0.5019], ["Si", 0.7389, 0.2027, 0.4017], ["O", 0.1075, 0.4179, 0.7085], ["N", 0.6395, 0.1837, 0.4969], ["O", 0.1317, 0.6019, 0.394], ["Si", 0.7391, 0.3979, 0.277], ["Si", 0.7617, 0.6777, 0.5272], ["N", 0.2403, 0.252, 0.7503], ["Si", 0.4747, 0.0501, 0.8887], ["O", 0.3837, 0.7869, 0.0853], ["Si", 0.8081, 0.7865, 0.3752], ["O", 0.347, 0.5323, 0.4116], ["Si", 0.0608, 0.9904, 0.7156], ["N", 0.8931, 0.7014, 0.2904], ["O", 0.7755, 0.0327, 0.5902], ["N", 0.68, 0.5026, 0.206], ["Si", 0.9456, 0.3146, 0.1904], ["N", 0.7381, 0.2938, 0.8673], ["N", 0.149, 0.109, 0.9449], ["Si", 0.3417, 0.1986, 0.3899], ["O", 0.9586, 0.2326, 0.9255], ["N", 0.3574, 0.9372, 0.5495], ["O", 0.4512, 0.0012, 0.7631], ["N", 0.972, 0.3951, 0.5148], ["Si", 0.6112, 0.5117, 0.653], ["Si", 0.8591, 0.9945, 0.8366], ["O", 0.0156, 0.1305, 0.3606], ["O", 0.9959, 0.1939, 0.1423], ["N", 0.1036, 0.5, 0.9796], ["Si", 0.2795, 0.0164, 0.4667], ["Si", 0.1689, 0.3305, 0.2881], ["O", 0.7557, 0.0929, 0.3272], ["N", 0.1806, 0.0639, 0.7058], ["Si", 0.0171, 0.3438, 0.6363], ["O", 0.4874, 0.5725, 0.6561], ["Si", 0.8459, 0.9191, 0.6123], ["O", 0.1409, 0.0405, 0.2035], ["N", 0.5529, 0.1537, 0.9162], ["O", 0.0726, 0.7909, 0.4914], ["Si", 0.8322, 0.9872, 0.302], ["N", 0.8304, 0.4895, 0.3447], ["Si", 0.6854, 0.8328, 0.1631], ["O", 0.6677, 0.4764, 0.7687], ["Si", 0.8965, 0.494, 0.4659], ["O", 0.5705, 0.9908, 0.5901], ["Si", 0.3884, 0.6574, 0.3784], ["Si", 0.8913, 0.9233, 0.0817], ["O", 0.2767, 0.4701, 0.846], ["N", 0.6953, 0.693, 0.154], ["O", 0.064, 0.6264, 0.1572], ["N", 0.3442, 0.0571, 0.353], ["N", 0.1882, 0.6795, 0.8549], ["N", 0.1956, 0.4549, 0.2251], ["N", 0.3341, 0.0127, 0.116], ["Si", 0.3874, 0.6561, 0.111], ["Si", 0.9943, 0.2559, 0.4336], ["O", 0.1518, 0.9786, 0.4507], ["O", 0.9256, 0.9309, 0.3933], ["N", 0.7177, 0.6792, 0.391], ["Si", 0.1728, 0.8073, 0.8612], ["Si", 0.1465, 0.7347, 0.3976], ["N", 0.3257, 0.4099, 0.6311], ["N", 0.9714, 0.064, 0.792], ["N", 0.4312, 0.2983, 0.4451], ["Si", 0.0179, 0.0959, 0.2301], ["Si", 0.1543, 0.5365, 0.1148], ["O", 0.3338, 0.086, 0.9022], ["Si", 0.244, 0.3966, 0.7345], ["Si", 0.2147, 0.5647, 0.9215], ["Si", 0.0353, 0.919, 0.479], ["N", 0.2612, 0.2203, 0.2683], ["O", 0.9646, 0.8102, 0.1027], ["O", 0.752, 0.0709, 0.8533], ["N", 0.4634, 0.7985, 0.6521], ["O", 0.7588, 0.8911, 0.0693], ["N", 0.9143, 0.0066, 0.1961], ["N", 0.8763, 0.4432, 0.8862], ["Si", 0.6546, 0.0944, 0.6], ["Si", 0.4686, 0.9382, 0.6491], ["O", 0.8711, 0.5941, 0.5494], ["Si", 0.2534, 0.0203, 0.9932], ["Si", 0.7654, 0.6103, 0.2747], ["O", 0.4717, 0.9422, 0.9652], ["N", 0.8104, 0.8106, 0.5247], ["O", 0.1016, 0.7895, 0.2835], ["Si", 0.5782, 0.3089, 0.4694], ["N", 0.4847, 0.7106, 0.4682], ["N", 0.0311, 0.3234, 0.3114], ["N", 0.6617, 0.3181, 0.3573], ["O", 0.8612, 0.2335, 0.4515], ["N", 0.2726, 0.5894, 0.0577], ["O", 0.8333, 0.8943, 0.7457], ["O", 0.6321, 0.1683, 0.7085], ["N", 0.7464, 0.8798, 0.2881], ["Si", 0.189, 0.1803, 0.6281], ["Si", 0.5316, 0.6848, 0.6028], ["Si", 0.8779, 0.3048, 0.8412], ["N", 0.0748, 0.2315, 0.563], ["Si", 0.2698, 0.0782, 0.2271], ["N", 0.6671, 0.637, 0.6148], ["O", 0.6014, 0.411, 0.5598], ["O", 0.1022, 0.8735, 0.7706], ["O", 0.8144, 0.2996, 0.2186], ["N", 0.9841, 0.9574, 0.5994], ["N", 0.2859, 0.7497, 0.426], ["O", 0.228, 0.8958, 0.9494], ["Si", 0.998, 0.7315, 0.2069], ["Si", 0.005, 0.1051, 0.9275], ["N", 0.9608, 0.418, 0.1126], ["O", 0.5006, 0.5979, 0.0685], ["Si", 0.2231, 0.1402, 0.8258], ["Si", 0.3832, 0.802, 0.5219], ["Si", 0.442, 0.9058, 0.0875], ["Si", 0.215, 0.5043, 0.3583], ["Si", 0.6345, 0.5765, 0.096], ["Si", 0.6616, 0.1746, 0.8431], ["O", 0.9224, 0.301, 0.7169], ["O", 0.6772, 0.5112, 0.9826]]}, "run_times": ["r²SCAN and HSE06 on the channel's crystal in our DFT code (4 atoms): 11 s on 16 vCPUs (Intel Xeon).", "melt, quench and vibrations of the glass with PET-MAD, 6 runs (125 atoms): 1,807 to 3,124 s each on 4 vCPUs (AMD EPYC).", "r²SCAN relaxation of the glass in our DFT code, 5 runs (125 atoms): 89 to 434 s each on 16 vCPUs (AMD EPYC).", "levels of the glass in our DFT code, once with HSE06 and twice with dielectric-dependent PBE0, 5 runs (125 atoms): 281 to 481 s each on 16 vCPUs (AMD EPYC, Intel Xeon).", "r²SCAN relaxation of the glass in our DFT code, with no result: 279 s on 16 vCPUs (AMD EPYC).", "melt and quench of the insulator on the channel with PET-MAD, 10 runs (308 atoms): 1,263 to 2,426 s each on 16 vCPUs (AMD EPYC).", "r²SCAN relaxation of the stack in our DFT code, 10 runs (398 atoms): 391 to 1,779 s each on 16 vCPUs (AMD EPYC, Intel Xeon)."]}